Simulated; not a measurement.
{"film": "amorphous In–Ga–Zn oxide (In:Ga:Zn = 3:2:1)", "defect": "one added H", "series": "Added H atoms in amorphous In–Ga–Zn oxide (In:Ga:Zn = 3:2:1), from site to site", "method": "Plane-wave PAW DFT in our DFT code, at the one k-point (¼, ¼, ¼) and at the film's own fixed lattice. r²SCAN found the structures, with the middle of a smooth cutoff at 330 eV in the searches and then at 540 eV. HSE06, DD-PBE0 and HISS are single points at those structures, at 510 eV. DD-PBE0 has 1/ε∞ = 0.267 of exact exchange, by the film's calculated ε∞, and HISS is a double range-separated hybrid. An even number of electrons was relaxed without spin, and then tested for a lower magnetic state in r²SCAN, but in the hybrids only at saddles with a narrow gap. \"HSE06, relaxed\" is no single point, but has each structure converged again in HSE06. At each charge DFT relaxed starting structures about the site, and for a full shell that stayed there a learned potential proposed more. The lowest form at the site was taken, which needn't be the lowest in the cell. Where hops were searched, it then settled, step by step, into any lower minimum that it reaches with its electrons kept, either over less than 0.2 eV or, if that minimum is no hop away, by a way no higher than its lowest hop. Values are for the settled form unless they say otherwise. H was searched throughout one sphere, of radius 3.5 Å about an O, so its forms lie at different places. At +1 it's a hydroxyl. At −1 it was searched as H⁻ on metal, and separately as a hydroxyl beside two electrons that metals trap within 4.2 Å of the H, and a level takes the lower of those in each method unless it says otherwise. That second search mostly began by drawing two metals together as the O between them made way. It had no learned potential, hops or settling, so how fast its form arises is unknown, and charge 0 wasn't started from it. A hop moves an O or H by over 1.5 Å to another site, or changes what an H is bonded to. It keeps any trapped electrons at every minimum and saddle on its way, and in r²SCAN has a barrier back of at least 0.15 eV. Its barrier is r²SCAN's highest saddle over the start, with no zero-point energy or correction for images. Where it has several, those within 0.1 eV of that one were tested too, and some lower ones, as where its prefactor is large. Its rate adds the waiting time over any of them that lengthens the wait by a quarter or more in some method. An untested one may still be the slowest. A rate is along that one way, and counts no time in any minimum but the start. A hop's end may fall further. A single hop may be undone, so these aren't the activation energies of diffusion. Climbing-image nudged elastic bands (NEBs) ran towards the likeliest neighbouring minima. A saddle was sought at each hump, and any that converged was relaxed down both sides, until saddles, or NEBs with no hump, joined the two ends, or a few rounds had run. The lowest hops found are given, with each sort of end in turn. Rates are from harmonic transition-state theory with quantum modes and no thermal expansion, times Skodje and Truhlar's tunnelling factor for a parabolic barrier. A prefactor is one saddle's rate divided by exp(−barrier/kT), so it includes the zero-point energy, which the barrier leaves out. Every method's rate has r²SCAN's prefactor, in which any other mode within 15 cm⁻¹ of zero counts as 15. The modes are the whole cell's, at the lower cutoff. Structures and charges are r²SCAN's. In, Ga and Zn count as bonded to O within 2.65, 2.35 and 2.5 Å, and to H within 2.45, 2.2 and 2.25. A bond to O is broken or made if it passes that by 0.15 Å on both sides. Coordinates are in Å from the O, the vacant site, the H or the middle of two H.", "film's_making": "The film is modelled by 8 cubic, periodic and stoichiometric cells of 174 atoms, with no surface and no hydrogen of their own. A learned potential cooled each from a melt, at 10 K/ps from 1,900 to 700 K, at no pressure. r²SCAN relaxed the cells to zero pressure, though a cube keeps a shear stress of about 1 GPa, and aged them: it put a vacancy (neutral, and +2) or a proton at each O, or a hydride beside each metal atom, relaxed, undid that and relaxed again, and kept any form that was over 0.04 eV lower with no O–O or metal–metal bond. A wider search can still find lower ones. A sputtered or ALD film isn't made so, and its structure may differ.", "known_errors": "At 34 sites r²SCAN's search was repeated with twice the effort and another seed. Of their 50 lowest barriers, 37 stayed within 0.05 eV. The rest moved by a median of 24%, and three several-fold, mostly as the defect began in another form. At the full cutoff and with opposite finite differences, 12 hops' r²SCAN prefactors moved by 0.08 of a decade (root mean square; 20%), but the harmonic approximation itself wasn't tested. Converged again in cells eight times as large, in r²SCAN at the lower cutoff, 61 barriers moved by 0.10 eV (root mean square; 12% of their mean), and most where the defect rearranges the film widely. Nine more had saddles whose filled level lay over r²SCAN's conduction edge or within 0.3 eV of it, and at least four of those ionised. Even with their electrons kept at the defect, the nine fell by 25% on average (17% in HSE06 at those structures), and two by over 75%. At the same structures, 31 r²SCAN barriers differed in VASP by 0.05 eV (root mean square; 6%). Against the RPA at the same structures, 36 barriers of defects with H were on average 12% lower in r²SCAN, and 7 to 8% in HSE06 and DD-PBE0, while HISS's scattered by 12%. For 24 of bare vacancies, the root mean square difference was 5% in HSE06 and DD-PBE0, 10% in r²SCAN and 14% in HISS. ", "lab_check": "We found no measurement of single hops in a film, or of H⁻'s, so only H⁺'s long-range diffusion was tested. For H⁺ in crystalline In₂O₃, HSE06's diffusivity at 450 °C was 6 times the measured one, within our bar of 30 times, but its activation energy was 44% (0.21 eV) too high, which misses our bar of 25%. In amorphous InGaZnO₄, HSE06's diffusivity (a geometric mean of eight cells) was off from four measured ones by a factor of 12 (from the logarithms' root mean square), within the bar of 30, being about 12 times too low at 100 °C and 19 times too high at 400. Its activation energy was 54% (0.44 eV) over the slope through those four, which misses the bar of 25%, and the other methods' were 46 to 68% over. The search was widened after the first comparison, in which HSE06 had a factor of 14 and 61%. The four are from one study, by way of a later paper's figure, of films rich in H whose ratio we took to be 1:1:1, and don't lie on one line: deuterium's slope up to 200 °C is 0.89 eV, and H's from 300 °C is 1.29. In crystalline ZnO, where we set no bar as measured slopes disagree, HSE06's diffusivity at 300 °C was about 85 times two measured ones, which traps may lower. Models of films' anneals and transistors' drift that were built on like calculations have missed their tests against measurements.", "cell": {"atoms": "In36 Ga24 Zn12 O102", "side_Å": 13.03, "film's_density_g/cm³": 6.15}, "site": "cell 4, site 122, an O that was chosen at random, apart from its cell's others", "charges": [{"charge": "+1", "start": {"hydrogen_is": "a hydroxyl", "hydrogen": [{"nearest_O_Å": 0.998, "next_O_Å": 1.69, "between_those_O_Å": 2.68, "nearest_O's_metals": "Ga at 1.92 Å (4 O), In at 2.17 Å (6 O), In at 2.46 Å (6 O)", "Bader_charge_e": 0.63}]}, "search": "17 relaxations at neighbouring places, 30 NEBs and 29 saddles", "hops": [{"hop": "the proton moves to another O", "saddles_on_the_way": 1, "H_moves_Å": [1.66], "film's_change": {"furthest_move": "Ga by 0.58 Å", "move_over_0.5_Å": "1 Ga", "bonds_broken": "1 Ga–O"}, "saddle": {"its_unstable_mode_moves_most": "H", "hydrogen": [{"nearest_O_Å": 1.192, "next_O_Å": 1.26, "between_those_O_Å": 2.41, "nearest_O's_metals": "Ga at 1.89 Å (4 O), Ga at 1.95 Å (5 O), In at 2.19 Å (6 O)", "Bader_charge_e": 0.63}], "atoms_within_3.5_Å_of_the_moving_H_xyz": "H 0.00 0.00 0.00; O 0.81 -0.76 0.44; O -0.70 0.58 -0.88; Ga 1.48 -0.73 -1.32; O -1.24 0.63 2.03; O 1.62 1.63 1.39; In -2.06 1.68 0.42; Ga 1.92 -0.14 1.91; O -1.58 -2.21 0.02; In -2.05 -0.99 -1.55; O 0.23 -1.41 -2.49; In 0.09 -2.64 1.31; O 2.46 0.79 -1.52; In -0.84 1.75 -2.70; O -0.81 3.16 1.04", "imaginary_wavenumber_cm⁻¹": 932}, "end": {"hydrogen_is": "a hydroxyl", "hydrogen": [{"nearest_O_Å": 0.994, "next_O_Å": 1.73, "between_those_O_Å": 2.63, "nearest_O's_metals": "In at 2.19 Å (6 O), In at 2.20 Å (6 O), In at 2.21 Å (6 O)", "Bader_charge_e": 0.64}]}, "end_over_the_start_eV": {"r²SCAN": 0.63, "HSE06": 0.6, "DD-PBE0": 0.59, "HISS": 0.52, "HSE06, relaxed": 0.61}, "barrier_eV": {"r²SCAN": 0.83, "HSE06": 0.85, "DD-PBE0": 0.85, "HISS": 0.86, "HSE06, relaxed": 0.85}, "barrier's_range_across_methods": {"eV": 0.03, "percent_of_their_mean": 3}, "zero-point_change_eV": -0.11, "rates": {"100 °C": {"prefactor_THz": 330.0, "log10_of_the_rate_per_second": {"r²SCAN": 3.3, "HSE06": 3.1, "DD-PBE0": 3.0, "HISS": 2.9, "HSE06, relaxed": 3.0}, "range_in_decades": 0.4, "H's_rate_over_D's": 4.2}, "250 °C": {"prefactor_THz": 110.0, "log10_of_the_rate_per_second": {"r²SCAN": 6.0, "HSE06": 5.9, "DD-PBE0": 5.8, "HISS": 5.7, "HSE06, relaxed": 5.8}, "range_in_decades": 0.3, "H's_rate_over_D's": 2.8}, "400 °C": {"prefactor_THz": 61.0, "log10_of_the_rate_per_second": {"r²SCAN": 7.5, "HSE06": 7.4, "DD-PBE0": 7.4, "HISS": 7.3, "HSE06, relaxed": 7.4}, "range_in_decades": 0.2, "H's_rate_over_D's": 2.2}}}, {"hop": "the proton moves to another O", "saddles_on_the_way": 1, "H_moves_Å": [2.74], "film's_change": {"furthest_move": "O by 0.35 Å"}, "saddle": {"its_unstable_mode_moves_most": "O", "hydrogen": [{"nearest_O_Å": 1.073, "next_O_Å": 1.46, "between_those_O_Å": 2.53, "nearest_O's_metals": "Ga at 1.97 Å (5 O), In at 2.12 Å (6 O), In at 2.42 Å (6 O)", "Bader_charge_e": 0.62}], "moving_O's_metals": "Ga at 1.81 Å (4 O), In at 2.05 Å (6 O)", "atoms_within_3.5_Å_of_the_moving_O_xyz": "O 0.00 0.00 0.00; H -0.11 -1.20 -0.83; Ga -1.00 -0.72 1.33; In -0.58 1.55 -1.22; O -0.10 -2.04 -1.50; O 0.33 -2.03 1.69; O 2.46 -1.09 -0.94; O 0.82 0.60 -2.67; O -2.73 -0.93 0.66; In 1.64 2.23 1.21; O -1.37 0.38 2.73; O 0.64 2.99 -0.46; O -2.35 2.08 -0.09; O -2.19 0.21 -2.34; In 1.71 -2.82 -0.08; O 2.52 0.39 2.12; Ga 3.36 -0.24 0.41; O 3.04 1.53 -0.16; In -0.59 -0.97 -3.27", "imaginary_wavenumber_cm⁻¹": 152}, "end": {"hydrogen_is": "a hydroxyl", "hydrogen": [{"nearest_O_Å": 0.993, "next_O_Å": 1.87, "between_those_O_Å": 2.85, "nearest_O's_metals": "Ga at 1.96 Å (5 O), In at 2.14 Å (6 O), In at 2.58 Å (6 O)", "Bader_charge_e": 0.61}]}, "end_over_the_start_eV": {"r²SCAN": 0.24, "HSE06": 0.23, "DD-PBE0": 0.23, "HISS": 0.19, "HSE06, relaxed": 0.22}, "barrier_eV": {"r²SCAN": 0.87, "HSE06": 0.87, "DD-PBE0": 0.88, "HISS": 0.91, "HSE06, relaxed": 0.86}, "barrier's_range_across_methods": {"eV": 0.05, "percent_of_their_mean": 6}, "zero-point_change_eV": -0.08, "rates": {"100 °C": {"prefactor_THz": 190.0, "log10_of_the_rate_per_second": {"r²SCAN": 2.5, "HSE06": 2.5, "DD-PBE0": 2.4, "HISS": 2.0, "HSE06, relaxed": 2.7}, "range_in_decades": 0.7, "H's_rate_over_D's": 1.8}, "250 °C": {"prefactor_THz": 110.0, "log10_of_the_rate_per_second": {"r²SCAN": 5.6, "HSE06": 5.6, "DD-PBE0": 5.6, "HISS": 5.3, "HSE06, relaxed": 5.8}, "range_in_decades": 0.5, "H's_rate_over_D's": 1.5}, "400 °C": {"prefactor_THz": 77.0, "log10_of_the_rate_per_second": {"r²SCAN": 7.4, "HSE06": 7.4, "DD-PBE0": 7.3, "HISS": 7.1, "HSE06, relaxed": 7.5}, "range_in_decades": 0.4, "H's_rate_over_D's": 1.4}}}, {"hop": "the proton moves to another O", "saddles_on_the_way": 2, "at_the_highest": "H turns on its O", "H_moves_Å": [3.36], "film's_change": {"furthest_move": "O by 0.82 Å", "move_over_0.5_Å": "1 O and 1 Zn", "bonds_broken": "1 Ga–O and 2 Zn–O", "bonds_made": "1 In–O and 1 Zn–O"}, "saddle": {"its_unstable_mode_moves_most": "H", "hydrogen": [{"nearest_O_Å": 0.962, "next_O_Å": 2.38, "between_those_O_Å": 3.16, "nearest_O's_metals": "Ga at 1.96 Å (5 O), In at 2.12 Å (6 O)", "Bader_charge_e": 0.52}], "atoms_within_3.5_Å_of_the_moving_H_xyz": "H 0.00 0.00 0.00; O -0.45 -0.39 -0.75; Ga -1.53 -1.59 0.35; In 1.44 1.84 0.12; O 2.15 -0.11 1.02; O -1.78 -0.36 1.70; In -0.90 0.99 -2.30; O 0.04 -2.61 0.53; O -0.28 2.65 1.09; O 0.36 2.42 -1.57; O 2.78 1.03 -1.22; Ga 3.06 -0.77 -0.68; In 1.57 -2.10 1.90; O 2.07 -1.51 -2.03; O -2.68 1.55 -1.18; Zn -0.80 0.14 3.29", "imaginary_wavenumber_cm⁻¹": 516}, "end": {"hydrogen_is": "a hydroxyl", "hydrogen": [{"nearest_O_Å": 0.975, "next_O_Å": 2.19, "between_those_O_Å": 3.16, "nearest_O's_metals": "In at 2.19 Å (5 O), In at 2.30 Å (6 O), In at 2.31 Å (6 O)", "Bader_charge_e": 0.56}]}, "end_over_the_start_eV": {"r²SCAN": 0.65, "HSE06": 0.63, "DD-PBE0": 0.62, "HISS": 0.53, "HSE06, relaxed": 0.63}, "barrier_eV": {"r²SCAN": 1.0, "HSE06": 1.02, "DD-PBE0": 1.02, "HISS": 1.05, "HSE06, relaxed": 1.03}, "barrier's_range_across_methods": {"eV": 0.04, "percent_of_their_mean": 4}, "zero-point_change_eV": -0.03, "other_saddles_that_slow_it": [{"over_r²SCAN's_highest_eV": {"r²SCAN": -0.05, "HSE06": -0.08, "DD-PBE0": -0.08, "HISS": -0.15}, "imaginary_wavenumber_cm⁻¹": 838, "zero-point_change_eV": -0.09, "prefactor_THz": {"100 °C": 72.0, "250 °C": 28.0, "400 °C": 18.0}}], "rates": {"100 °C": {"prefactor_THz": 54.0, "log10_of_the_rate_per_second": {"r²SCAN": 0.1, "HSE06": 0.0, "DD-PBE0": -0.1, "HISS": -0.4, "HSE06, relaxed": -0.1}, "range_in_decades": 0.5, "H's_rate_over_D's": 1.8}, "250 °C": {"prefactor_THz": 53.0, "log10_of_the_rate_per_second": {"r²SCAN": 3.9, "HSE06": 3.8, "DD-PBE0": 3.8, "HISS": 3.6, "HSE06, relaxed": 3.7}, "range_in_decades": 0.2, "H's_rate_over_D's": 1.8}, "400 °C": {"prefactor_THz": 55.0, "log10_of_the_rate_per_second": {"r²SCAN": 5.9, "HSE06": 5.9, "DD-PBE0": 5.8, "HISS": 5.8, "HSE06, relaxed": 5.8}, "range_in_decades": 0.1, "H's_rate_over_D's": 1.8}}, "notes": ["Its rates, and H's over D's (in r²SCAN), count the other saddle given too, while the barrier and the prefactor beside them are those of r²SCAN's highest alone. A height over it is from single points at both saddles, as the search left them, with spin tested only at a narrow gap. Relaxed HSE06 takes HSE06's."]}]}, {"charge": "−1", "start": {"hydrogen_is": "H on metal", "hydrogen": [{"nearest_O_Å": 2.336, "its_metals": "In at 1.85 Å (5 O), In at 1.87 Å (4 O)", "Bader_charge_e": -0.43}]}, "search": "22 relaxations at neighbouring places, 12 NEBs and 18 saddles", "ionising": "It can give electrons to the conduction band, as it becomes a hydroxyl. In r²SCAN the lowest such way found has its top 0.87 eV over the start. That is only an upper bound, and has no rate, since the band lies well over its true edge at this k-point.", "hops": [{"hop": "H moves among the metals", "saddles_on_the_way": 1, "H_moves_Å": [3.31], "film's_change": {"furthest_move": "O by 1.37 Å", "move_over_0.5_Å": "2 O and 1 Zn", "bonds_broken": "2 In–O and 1 Zn–O", "bonds_made": "1 In–O and 1 Zn–O"}, "saddle": {"its_unstable_mode_moves_most": "H", "hydrogen": [{"nearest_O_Å": 2.112, "its_metals": "In at 1.73 Å (4 O), In at 2.45 Å (5 O)", "Bader_charge_e": -0.33}], "atoms_within_3.5_Å_of_the_moving_H_xyz": "H 0.00 0.00 0.00; In -1.33 0.83 0.72; O 1.12 1.03 -1.46; O 1.74 -1.46 0.70; In 2.36 0.64 0.21; O -1.08 -0.61 2.40; Zn 1.04 -2.56 -0.66; Zn -0.18 2.37 -1.75; O -2.96 -0.11 -0.21; O -1.60 2.74 -0.42; O -0.86 2.19 2.29; In -2.41 -1.77 -1.45; O -0.66 -3.04 -1.45; O 1.53 -1.86 -2.47", "imaginary_wavenumber_cm⁻¹": 311}, "end": {"hydrogen_is": "H on metal", "hydrogen": [{"nearest_O_Å": 2.49, "its_metals": "In at 1.76 Å (4 O), In at 2.06 Å (5 O)", "Bader_charge_e": -0.4}]}, "end_over_the_start_eV": {"r²SCAN": -0.5, "HSE06": -0.59, "DD-PBE0": -0.6, "HISS": -0.77, "HSE06, relaxed": -0.57}, "barrier_eV": {"r²SCAN": 0.52, "HSE06": 0.47, "DD-PBE0": 0.46, "HISS": 0.43, "HSE06, relaxed": 0.46}, "barrier's_range_across_methods": {"eV": 0.08, "percent_of_their_mean": 18}, "zero-point_change_eV": -0.03, "rates": {"100 °C": {"prefactor_THz": 6.6, "log10_of_the_rate_per_second": {"r²SCAN": 5.8, "HSE06": 6.5, "DD-PBE0": 6.6, "HISS": 6.9, "HSE06, relaxed": 6.6}, "range_in_decades": 1.1, "H's_rate_over_D's": 1.6}, "250 °C": {"prefactor_THz": 6.0, "log10_of_the_rate_per_second": {"r²SCAN": 7.8, "HSE06": 8.3, "DD-PBE0": 8.3, "HISS": 8.6, "HSE06, relaxed": 8.4}, "range_in_decades": 0.8, "H's_rate_over_D's": 1.4}, "400 °C": {"prefactor_THz": 5.8, "log10_of_the_rate_per_second": {"r²SCAN": 8.9, "HSE06": 9.3, "DD-PBE0": 9.3, "HISS": 9.5, "HSE06, relaxed": 9.3}, "range_in_decades": 0.6, "H's_rate_over_D's": 1.4}}}, {"hop": "from H on metal to a hydroxyl", "saddles_on_the_way": 1, "H_moves_Å": [2.3], "film's_change": {"furthest_move": "O by 0.76 Å", "move_over_0.5_Å": "1 O", "bonds_broken": "1 In–O", "bonds_made": "1 In–O"}, "saddle": {"its_unstable_mode_moves_most": "H", "hydrogen": [{"nearest_O_Å": 1.555, "its_metals": "In at 1.85 Å (5 O), In at 1.97 Å (4 O)", "Bader_charge_e": -0.2}], "atoms_within_3.5_Å_of_the_moving_H_xyz": "H 0.00 0.00 0.00; O -0.27 -0.20 -1.52; In 1.68 -0.21 0.74; In -1.81 0.01 0.77; Zn -0.95 1.56 -1.75; O 1.07 -2.44 0.91; O -2.27 1.88 -0.30; O 2.70 -0.28 -1.27; O 1.91 2.01 1.25; O -1.51 1.33 2.43; In 1.26 -0.75 -2.84; O -1.61 -1.48 2.40; O 0.66 2.82 -1.51; O 1.31 -0.67 3.11", "imaginary_wavenumber_cm⁻¹": 1058}, "end": {"hydrogen_is": "a hydroxyl", "hydrogen": [{"nearest_O_Å": 0.971, "next_O_Å": 2.76, "between_those_O_Å": 3.02, "nearest_O's_metals": "Zn at 1.96 Å (4 O), In at 2.13 Å (6 O)", "Bader_charge_e": 0.48}], "trapped_electrons": {"of_the_highest_filled_level": "In with 5 O has 16% (and gains 0.56 e), In with 4 O has 14% (and gains 0.45 e)", "closest_of_those_metals": "In–In at 3.22 Å, against 3.58 in the perfect film"}}, "end_over_the_start_eV": {"r²SCAN": -0.24, "HSE06": -0.31, "DD-PBE0": -0.29, "HISS": -0.14, "HSE06, relaxed": -0.32}, "barrier_eV": {"r²SCAN": 0.86, "HSE06": 0.93, "DD-PBE0": 0.97, "HISS": 1.12, "HSE06, relaxed": 0.95}, "barrier's_range_across_methods": {"eV": 0.26, "percent_of_their_mean": 26}, "zero-point_change_eV": -0.09, "rates": {"100 °C": {"prefactor_THz": 630.0, "log10_of_the_rate_per_second": {"HSE06": 2.2, "DD-PBE0": 1.8, "HISS": -0.3, "HSE06, relaxed": 2.0}, "range_in_decades": 2.5, "H's_rate_over_D's": 3.0}, "250 °C": {"prefactor_THz": 270.0, "log10_of_the_rate_per_second": {"HSE06": 5.4, "DD-PBE0": 5.1, "HISS": 3.7, "HSE06, relaxed": 5.3}, "range_in_decades": 1.8, "H's_rate_over_D's": 2.0}, "400 °C": {"prefactor_THz": 190.0, "log10_of_the_rate_per_second": {"HSE06": 7.3, "DD-PBE0": 7.1, "HISS": 5.9, "HSE06, relaxed": 7.2}, "range_in_decades": 1.4, "H's_rate_over_D's": 1.7}}, "notes": ["At the saddle, in r²SCAN, the highest filled level lies over the conduction edge or within 0.3 eV of it, so in a larger cell the band may take its electrons.", "At the end, in r²SCAN, the highest filled level lies over the conduction edge or within 0.3 eV of it, so in a larger cell the band may take its electrons."]}]}], "note_on_the_runs": "A run of rough relaxations has up to four, with the time of all and the steps of the longest.", "run_times": ["rough r²SCAN relaxations of a search, in our DFT code, 11 runs (175 atoms): 100 to 672 s each on 8 vCPUs (AMD EPYC, Intel Xeon).", "rough r²SCAN bands, with their saddles and descents, in our DFT code, 42 runs (175 atoms): 126 to 2,187 s each on 8 vCPUs (AMD EPYC).", "r²SCAN saddle search and single point, in our DFT code, 6 runs (175 atoms): 191 to 355 s each on 8 vCPUs (AMD EPYC).", "single points in HSE06, DD-PBE0, HISS, with the search for lower states, in our DFT code, 10 runs (175 atoms): 38 to 102 s each on one H200.", "HSE06 saddle search and single point, in our DFT code, 5 runs (175 atoms): 32 to 58 s each on one H200.", "r²SCAN relaxation and single point, in our DFT code, 5 runs (175 atoms): 178 to 314 s each on 8 vCPUs (AMD EPYC, Intel Xeon).", "HSE06 relaxation and single point, in our DFT code, 5 runs (175 atoms): 22 to 25 s each on one H200.", "the whole cell's rough r²SCAN force constants, by finite differences, in our DFT code, 7 runs (175 atoms): 189 to 220 s each on one H200.", "the whole cell's rough r²SCAN force constants, by finite differences, in our DFT code (175 atoms): 202 s on one H100.", "single points in r²SCAN, HSE06, DD-PBE0, HISS, with the search for lower states, in our DFT code, 2 runs (175 atoms): 42 s each on one H100."]}